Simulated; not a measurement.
{"formula": "NaLiNi2F6", "space_group": "R3", "property": "Bader charges", "method": {"name": "r²SCAN+U (U = 2.4 eV on Ni), with Bader's analysis of the density", "program": "our DFT code", "known_error": "In our tests on over 100 crystals, our DFT code's and VASP's mean charges of an element differed by 0.01 e in the median, and by about 0.3 e at most, in perchlorates, where our DFT code's match a calculation with all the electrons."}, "notes": ["A Bader charge is not an oxidation state: in a salt it's usually smaller, and in an alloy it also counts how the atoms share the space.", "Our own script averages the atoms' charges, and gives any maximum of the density on a bond between two like atoms of a non-metal or metalloid to those atoms.", "The remaining notes are on the crystal's structure and ground state.", "In our tests on five chlorides and bromides, the gap in r²SCAN with a U was up to 1.5 eV too narrow. We have tested no fluoride, whose gap may be several eV too narrow.", "r²SCAN+U can choose the wrong magnetic order, or give one to a crystal that really has none."], "values": {"mean_charges_e": {"Na": 0.9, "Li": 0.92, "Ni": 1.49, "F": -0.8}, "mean_basin_volumes_Å3": {"Na": 7.8, "Li": 3.2, "Ni": 8.8, "F": 13.5}}, "structure": {"cell": {"a": 5.233, "c": 13.82}, "sites": [["Na", "3a", 0, 0, 0], ["Li", "3a", 0, 0, 0.487], ["Ni", "3a", 0, 0, 0.2837], ["Ni", "3a", 0, 0, 0.788], ["F", "9b", 0.0078, 0.3658, 0.5407], ["F", "9b", 0.0184, 0.6136, 0.0456]], "relaxed_in": "r²SCAN+U (U = 2.4 eV on Ni)", "starting_structure": "a calculated one from the Alexandria database"}, "ground_state": {"method": "r²SCAN+U", "program": "our DFT code", "energy_above_hull_meV_per_atom": 28, "magnetic_order": "ferrimagnetic"}, "notes_on_the_results": {"notes": ["The remaining notes are on the crystal's structure and ground state.", "Its opposed Ni moments are equal, as in an antiferromagnet, and it counts as ferrimagnetic only because no symmetry relates their sites."]}, "run_times": {"this_property": ["Our DFT code, r²SCAN+U single point with Bader charges (10 atoms, 7×7×7 k-mesh, spin-polarised): 76 s on 4 vCPUs (Intel Xeon)."]}}